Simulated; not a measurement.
{"formula": "Cs3KV2Br9", "space_group": "C2/m", "property": "relaxed structure and formation energy", "method": {"name": "r²SCAN+U+rVV10 (U = 1 eV on V)", "program": "dft", "known_error": "On oxides and halides with a U in our tests, it missed measured formation enthalpies by 0.03 eV per atom and volumes by 2% on average. Its competing phases and elements may have used any of our builds. Put on one zero, their energies agreed within 0.13 meV per atom in nine of ten, but about one magnetic run in fifty ended in another state."}, "notes": ["A learned potential took the relaxation's first steps, and DFT finished it. No distortion of lower symmetry was looked for, except any that an order of spins or orbitals brings, so the crystal may be unstable against one.", "The hull is built from a list of measured and predicted phases of these elements, in the same method. Most of those were relaxed by a learned potential and then loosely by DFT, which in a few left the potential's cell as it was.", "The energies of the metals with a U, and of O₂, F₂ and Cl₂, each have a shift that is fitted to measured formation enthalpies.", "A label such as Cs1 counts that element's sites, in the structure's order.", "The formation energy is relative to bcc Cs, bcc K, V's fitted energy and solid Br₂.", "Our list of phases has no other structure of this formula, so none was compared.", "Its gap is called direct or indirect in the zone of the magnetic cell, which is twice as large as the crystal's primitive cell and folds its bands.", "In our tests on five chlorides and bromides, the gap in r²SCAN with a U was up to 1.5 eV too narrow.", "r²SCAN+U+rVV10 can choose the wrong magnetic order, or give one to a crystal that really has none.", "With a U, an order of the d orbitals can distort a crystal far more than it really does."], "caution": "Some of these results are doubtful; see the notes after them.", "structure": {"cell": {"a": 13.258, "b": 7.741, "c": 9.681, "beta": 90.42}, "sites": [["Cs", "2a", 0, 0, 0], ["Cs", "4i", 0.3325, 0, 0.3352], ["K", "2c", 0, 0, 0.5], ["V", "4i", 0.3353, 0, 0.8449], ["Br", "2b", 0, 0.5, 0], ["Br", "4e", 0.25, 0.25, 0], ["Br", "4i", 0.1787, 0, 0.696], ["Br", "8j", 0.0881, 0.2667, 0.3057]], "relaxed_in": "r²SCAN+U+rVV10 (U = 1 eV on V)", "before_relaxation": {"source": "a calculated one from the Alexandria database", "space_group": "P-3m1", "cell": {"a": 7.816, "c": 9.982}, "sites": [["Cs", "1a", 0, 0, 0], ["Cs", "2d", "1/3", "2/3", 0.3216], ["K", "1b", 0, 0, 0.5], ["V", "2d", "1/3", "2/3", 0.8463], ["Br", "3e", 0.5, 0, 0], ["Br", "6i", 0.1795, 0.8205, 0.7007]]}}, "values": {"formation_energy_eV_per_atom": -1.607, "energy_above_hull_meV_per_atom": 58, "band_gap_eV": 0.13, "gap_is_direct": true, "least_direct_gap_eV": 0.13, "density_g_per_cm3": 4.21, "volume_Å3_per_atom": 33.12, "magnetic_order": "antiferromagnetic", "kind_of_order_is_decided_in_this_method": false, "net_moment_μB_per_formula_unit": 0.0, "dimensions_of_bonding": 3, "is_polar": false, "nearest_neighbours_Å": {"V–Br": 2.52, "K–Br": 3.02, "Cs–Br": 3.79}, "neighbours": {"Cs1": "12 Br (6 at 3.79, 4 at 3.84 and 2 at 3.87 Å) [CsBr₁₂ cuboctahedron]", "Cs2": "12 Br at 3.85 to 4.06 Å [CsBr₁₂ cuboctahedron]", "K": "6 Br (2 at 3.02 and 4 at 3.03 Å) [KBr₆ octahedron, angles 85 to 95°]", "V": "6 Br at 2.52 to 2.70 Å [VBr₆ octahedron]", "Br1 and Br2": "2 V at 2.64 to 2.70 Å (180° apart) and 4 Cs at 3.84 to 3.95 Å", "Br3 and Br4": "1 V at 2.52 to 2.54 Å, 1 K at 3.02 to 3.03 Å and 4 Cs at 3.79 to 4.06 Å"}, "lowest_mixture_of_other_formulas": [{"formula": "Cs3V2Br9", "space_group": "P6_3/mmc", "share_of_atoms": 0.467, "formation_energy_eV_per_atom": -1.555, "structure_is_by_analogy": true}, {"formula": "CsVBr3", "space_group": "P6_3/mmc", "share_of_atoms": 0.333, "formation_energy_eV_per_atom": -1.617, "structure_is_from": "the Materials Project"}, {"formula": "KBr", "space_group": "Fm-3m", "share_of_atoms": 0.133, "formation_energy_eV_per_atom": -1.979, "structure_is_from": "the Materials Project"}, {"formula": "CsBr", "space_group": "Pm-3m", "share_of_atoms": 0.067, "formation_energy_eV_per_atom": -2.06, "structure_is_from": "the Materials Project"}], "energy_above_that_mixture_meV_per_atom": 58}, "notes_on_the_results": {"notes": ["The crystal's relaxation began in space group P-3m1 with 15 atoms in the primitive cell, and didn't keep that symmetry.", "Through its 6 Br, V shares corners with 3 V (V–Br–V 180°). That count leaves out Cs and K.", "The magnetic order is undecided, since the lowest states are too close to rank with confidence.", "Occupations of the d shells' natural orbitals, out of 1 for each spin, with U = 1 eV on V: V, majority 0.99 × 2, 0.59, 0.24, 0.22 and minority 0.17 × 2, 0.05 × 3.", "The electrons with a U may settle in several states, and this is the lowest that a search found in this cell. The orbitals with a U have less symmetry than the starting structure, and the atoms were free to follow."]}, "run_times": {"relaxation_and_ground_state": ["The learned potential PET-OMat, first guess at the structure, which DFT may not use (15 atoms): 9 s on 4 vCPUs (Intel Xeon).", "r²SCAN+U+rVV10 single point, 4 runs (15 atoms): from 25 s (72 k-points, light settings) to 2.1 min (18 k-points, spin-polarised) on 4 vCPUs (Intel Xeon), summing to 3.5 min.", "r²SCAN+U+rVV10 single point, 17 runs (spin-polarised): from 9 s (15 atoms, 72 k-points, light settings) to 3.5 min (30 atoms, 144 k-points) on 16 vCPUs, summing to 12 min.", "r²SCAN+U+rVV10 search for the lowest filling of the orbitals, 2 runs (spin-polarised, light settings): 2.0 min (30 atoms, 4 k-points) and 14 min (15 atoms, 9 k-points) on 4 vCPUs (Intel Xeon).", "r²SCAN+U+rVV10 relaxation, 2 runs (spin-polarised): 27 s (15 atoms, 100 k-points, 6 steps) and 55 s (30 atoms, 24 k-points, 5 steps) on 16 vCPUs (Intel Xeon).", "r²SCAN+U+rVV10 single point, 5 runs (30 atoms, spin-polarised): from 83 s (108 k-points) to 5.3 min (240 k-points) on 16 vCPUs, summing to 13 min.", "r²SCAN+U+rVV10 relaxation (30 atoms, 45 k-points, spin-polarised, 3 steps): 2.4 min on 16 vCPUs (Intel Xeon).", "r²SCAN+U+rVV10 single point with band energies, 2 runs (30 atoms, 144 k-points, spin-polarised): 2.4 min (bands at 23 k-points) and 2.6 min (bands at 75 k-points) on 16 vCPUs (Intel Xeon).", "Together these used 10 vCPU-hours."]}}